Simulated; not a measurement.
{"reaction": "[Cu(H₂O)₆]²⁺ + H₂PO₂⁻ ⇌ [Cu(H₂PO₂)(H₂O)₅]⁺ + H₂O", "what": "Binding of H₂PO₂⁻, to give Cu(II) with 1 × hypophosphite, at a net charge of +1", "ligand": {"name": "hypophosphite", "as_a_neutral_molecule": "H₃PO₂", "SMILES_without_its_movable_protons,_and_with_its_donors_numbered": "[O-:1][PH2]=[O:2]"}, "about": "An equilibrium in water at 25 °C and infinite dilution, of the sort that decides what wet etches, cleans and polishes dissolve and keep in solution. A complex here has one central atom, and is given in its lowest form found, with whatever number of bound waters that has. Ions and ligands are crossed to fill series, so many of these species would really precipitate, polymerise or react further, or form too slowly to be seen, and none of that is considered.", "series": ["Binding of H₂PO₂⁻, to give M(II) with 1 × hypophosphite, at a net charge of +1", "Binding of L, with a charge of −1, to give Cu(II) with 1 × L, at a net charge of +1", "Binding of H₂PO₂⁻, to give Cu(II) with n × hypophosphite, at a net charge of +2 − n"], "method": {"solvent": "There are two models of the water, both inside a continuum. The fuller one gives each solute 12 explicit outer waters, beyond any that are bound to its centre. The other has no outer waters. The continuum has no hydrogen bonds, and hydrates small or highly charged ions too weakly, so without outer waters a reaction that neutralises charge is often too favourable by many powers of ten.", "structures": "The learned potential OrbMol-v2, with a cheap continuum and corrections from DFT, searched the number of bound waters, the donors, the protons' places, the shape and the conformation. The lowest forms were then relaxed in B3LYP-D4 by PySCF, in C-PCM water with SMD's radii, with def2-SVP on H to F, def2-TZVP on heavier atoms (less the main groups' f functions), and diffuse functions on N, chalcogens and halogens. They were ranked by their free energy in ωB97M-V, the main method, less 8 kJ/mol for each bound water, which is our estimate of its gain from outer waters. The lowest was given outer waters, as were any close second and any likely form with one or two more bound waters, which may last only among outer ones. The lowest of those was then taken, by that method and the potential's vibrations, or by DFT's own where those were in doubt. It's used in every method. The model with no outer waters uses the form from which that cluster was begun, which needn't be its own lowest. Except under its clusters, a species is described below as it is with no outer waters.", "outer_waters": "The learned potential searched about 250 arrangements of the outer waters on that form, and B3LYP-D4 relaxed the whole of the likeliest cluster in which the solute keeps its protons and ligands. Its vibrations are from one-sided differences of DFT's forces, less the potential's estimate of their anharmonic error. A solute X has the chemical potential of X(H₂O)₁₂, less that of (H₂O)₁₂ at a twelfth of the liquid's concentration. One minimum so stands for the liquid's many arrangements. Bound waters may come off as it relaxes, which leaves more than 12 outer ones, and those further ones are subtracted at water's own chemical potential. The solute's conformation isn't searched again among the waters, so it may keep an inner hydrogen bond that they would really open. A free ligand, or an ion with only water's ligands, usually has the mean of two or three independent searches. Any CCSD(T) value with outer waters is ωB97M-V's, plus what CCSD(T) changes in the reaction without them, in which each proton is for this counted as H₃O⁺ less H₂O. There is none if a species has another form among the waters.", "free_energies": "All methods share the terms for nuclear motion: a rigid rotor with B3LYP-D4's unscaled harmonic vibrations, from differences of its forces, with Grimme's free-rotor entropy for modes under about 100 cm⁻¹. Small imaginary wavenumbers, which waters' nearly free turns often give, count as real. The terms include the spin's multiplicity and the symmetry number, which for a complex and its clusters is that of its donors on the nearest ideal polyhedron, halved if it's chiral and its ligand isn't. A linear complex has the whole molecule's, if that is larger. Other forms, conformers and orbital degeneracy aren't counted. Solutes are at 1 mol/L, and water is the pure liquid.", "energies": "Final energies are single points by PySCF, in the def2-TZVPD basis with density fitting, in SMD's continuum of water at 25 °C, with SMD18's radii for Br and I and at least 2 Å for each metal. Elements past Kr have def2's scalar-relativistic core potentials, and there is no other relativity, no spin–orbit coupling and no counterpoise correction. The second continuum is C-PCM, with 1.2 times the van der Waals radii (1.32 Å for H, and at least 2.4 Å for metals) and no surface tensions. The values in a vacuum are on the same structures. There most ions with two or more negative charges don't bind their last electrons, which only the basis holds in. Open shells are unrestricted. Several fillings of the centre's open shell were tried where its levels lie close.", "water": "With outer waters, a water molecule's chemical potential is the step from (H₂O)₁₂ to (H₂O)₁₃, by the means of about 16 searches of each. Without them, it's that of one molecule in the continuum, at 55.34 mol/L.", "properties": "Charges, spins and Wiberg's bond orders are of ωB97M-V's orbitals in SMD, in intrinsic atomic orbitals that are built on the free atoms' Hartree–Fock orbitals. The frontier levels are that calculation's too, where the lowest empty one is often a diffuse state, and the dipole is about the centre of mass.", "tests": "Of 464 species that were searched again with twice the starts, 13 came out over 14 kJ/mol lower with outer waters, which is 2.5 powers of ten in a constant, and 13 as much higher. The largest fall was 25 kJ/mol. Of 925 searches of outer waters on ions that had several, 1 ended over 25 kJ/mol above their middle one, or the lower of two. Such a stray is left out, but wouldn't be noticed in a complex with a ligand, which nearly always has only one. In 189 reactions with no outer waters, ωB97M-V/def2-QZVPPD was 2.9 kJ/mol from the main method on average (4.2% of their free energies' mean size). In 189 reactions with no outer waters, ωB97M-V by Psi4 was 0.9 kJ/mol from the main method on average (1.3% of their free energies' mean size).", "runs": "The runs below include those on rival forms, whose warnings needn't apply to the forms that are used."}, "results": [{"model": "with 12 outer waters", "equation": "[Cu(H₂O)₆]²⁺ + H₂PO₂⁻ ⇌ [Cu(H₂PO₂)(H₂O)₅]⁺ + H₂O", "known_error": "Against 553 binding constants that were measured, or follow from measured constants, ωB97M-V's values with 12 outer waters were 2.5 powers of ten off on average (50% of their mean size), with a mean error of +1.8. The other methods' average misses were: PBE0-D3(BJ) 3.3, r²SCAN-D4 2.9, CCSD(T) 2.5 (on 131). Between like-charged cases that differ only in the ion or the ligand, the 2741 changes were off by 67% of their measured mean size, and 92% of the 1754 of a power of ten or more had the right sign. Within one oxidation state, the 2708 changes were off by 67% of their measured mean size, and 92% of the 1736 of a power of ten or more had the right sign. The check of ωB97M-V, whose marks were 2 powers of ten, 50% and 85%, was missed. For the 270 with a ligand that we class, like this one, as binding by one donor, the mean error was +0.3, with a standard deviation of 1.9. For the 137 with this case's charges, the mean error was +1.3, with a standard deviation of 2.0. For the 59 with this ion, the mean error was +2.8, with a standard deviation of 2.0. Too few have this ligand to give an error for those.", "scatter": "Independent searches of one solute's outer waters scatter by about 6 kJ/mol, which here is a standard deviation of about 1.3 in the value.", "log₁₀ K of binding": {"ωB97M-V": 3.0, "PBE0-D3(BJ)": 3.4, "r²SCAN-D4": 3.2}, "agreement": "The 3 methods agree in sign, and span 0.4, or 13% of ωB97M-V's value. They share the structures and the model of the water, whose errors aren't in that spread."}, {"model": "with no outer waters", "equation": "[Cu(H₂O)₆]²⁺ + H₂PO₂⁻ ⇌ [Cu(H₂PO₂)(H₂O)₅]⁺ + H₂O", "known_error": "Against 553 binding constants that were measured, or follow from measured constants, ωB97M-V's values with no outer waters were 9.3 powers of ten off on average (185% of their mean size), with a mean error of +9.3. The other methods' average misses were: PBE0-D3(BJ) 10.0, r²SCAN-D4 10.1, LC-ωPBE-D3(BJ) 10.4, CCSD(T) 9.1 (on 188). Between like-charged cases that differ only in the ion or the ligand, the 2741 changes were off by 121% of their measured mean size, and 93% of the 1754 of a power of ten or more had the right sign. Within one oxidation state, the 2708 changes were off by 120% of their measured mean size, and 93% of the 1736 of a power of ten or more had the right sign. The check of ωB97M-V, whose marks were 2 powers of ten, 50% and 85%, was missed. For the 270 with a ligand that we class, like this one, as binding by one donor, the mean error was +6.9, with a standard deviation of 5.1. For the 137 with this case's charges, the mean error was +7.7, with a standard deviation of 4.2. For the 59 with this ion, the mean error was +9.6, with a standard deviation of 5.4. Too few have this ligand to give an error for those.", "log₁₀ K of binding": {"ωB97M-V": 8.3, "PBE0-D3(BJ)": 8.8, "r²SCAN-D4": 9.1, "LC-ωPBE-D3(BJ)": 8.9}, "agreement": "The 4 methods agree in sign, and span 0.8, or 10% of ωB97M-V's value. They share the structures and the model of the water, whose errors aren't in that spread.", "in_another_continuum": {"ωB97M-V in C-PCM": 12.6}}], "free_energy's_parts_kJ_per_mol": {"ωB97M-V energy in a vacuum": -884.4, "ωB97M-V SMD solvation": 823.2, "B3LYP-D4 nuclear motion, with spin and symmetry": 14.0, "total with no outer waters": -47.3, "ωB97M-V change to the model with outer waters": 30.2, "total with 12 outer waters": -17.1}, "species": [{"species": "[Cu(H₂O)₆]²⁺", "spin": "doublet", "spins_tried": ["doublet"], "ωB97M-V_⟨S²⟩": 0.751, "coordination_number": 6, "shape": "octahedral", "bonds_to_the_centre": [{"donor": "H₂O", "B3LYP-D4_lengths_Å": [2.022, 2.025, 2.027, 2.028, 2.302, 2.309], "ωB97M-V_bond_orders": [0.18, 0.18, 0.18, 0.18, 0.07, 0.07]}], "ωB97M-V_charges_e": {"Cu": 1.49, "H₂O, on average": 0.09}, "ωB97M-V_spin_on_the_centre": 0.81, "most_positive_proton": {"on": "O", "ωB97M-V_charge_e": 0.442, "B3LYP-D4_bond_length_Å": 0.973}, "ωB97M-V_levels_eV": {"highest filled": -11.1, "lowest empty": -1.126}, "ωB97M-V_dipole_D": 3.8, "ωB97M-V_SMD_solvation_energy_kJ_per_mol": -919.8, "B3LYP-D4_zero_point_energy_kJ_per_mol": 385.2, "B3LYP-D4_symmetric_stretch_of_the_bonds_to_the_centre_cm⁻¹": 373, "symmetry_number": 24, "searched": {"relaxations by the learned potential": 264, "constitutions ranked by DFT": 8, "forms that DFT began to relax": 6}, "other_forms": [{"form": "[Cu(H₂O)₅]²⁺", "spin": "doublet", "shape": "square pyramidal", "donors": {"H₂O": 5}, "free_energy_above_it_with_no_outer_waters_kJ_per_mol": {"ωB97M-V": 5.5, "PBE0-D3(BJ)": 2.9, "r²SCAN-D4": 5.8, "LC-ωPBE-D3(BJ)": -0.2}}, {"form": "[Cu(H₂O)₄]²⁺", "spin": "doublet", "shape": "square planar", "donors": {"H₂O": 4}, "free_energy_above_it_with_no_outer_waters_kJ_per_mol": {"ωB97M-V": 33.1, "PBE0-D3(BJ)": 29.0, "r²SCAN-D4": 35.6, "LC-ωPBE-D3(BJ)": 23.6}}], "its_clusters_with_outer_waters": [{"hydrogen_bonds_given_to_the_outer_waters": 12, "hydrogen_bonds_taken_from_them": 5, "ωB97M-V_charge_on_them_e": 0.58, "B3LYP-D4_bonds_to_the_centre_Å": {"H₂O": [2.018, 2.023, 2.03, 2.035, 2.403, 2.435]}, "ωB97M-V_chemical_potential_less_that_with_no_outer_waters_kJ_per_mol": -25.5}, {"hydrogen_bonds_given_to_the_outer_waters": 12, "hydrogen_bonds_taken_from_them": 4, "ωB97M-V_charge_on_them_e": 0.6, "B3LYP-D4_bonds_to_the_centre_Å": {"H₂O": [1.963, 1.994, 2.066, 2.082, 2.33, 2.508]}, "ωB97M-V_chemical_potential_less_that_with_no_outer_waters_kJ_per_mol": -27.8}, {"hydrogen_bonds_given_to_the_outer_waters": 12, "hydrogen_bonds_taken_from_them": 4, "ωB97M-V_charge_on_them_e": 0.62, "B3LYP-D4_bonds_to_the_centre_Å": {"H₂O": [2.004, 2.019, 2.022, 2.033, 2.425, 2.428]}, "ωB97M-V_chemical_potential_less_that_with_no_outer_waters_kJ_per_mol": -25.9}]}, {"species": "H₂PO₂⁻", "spin": "singlet", "ωB97M-V_most_negative_donor's_charge_e": -1.17, "ωB97M-V_levels_eV": {"highest filled": -9.719, "lowest empty": 1.41}, "ωB97M-V_dipole_D": 4.06, "ωB97M-V_SMD_solvation_energy_kJ_per_mol": -283.7, "B3LYP-D4_zero_point_energy_kJ_per_mol": 67.7, "symmetry_number": 2, "searched": {"relaxations by the learned potential": 132, "constitutions ranked by DFT": 1, "forms that DFT began to relax": 1}, "its_clusters_with_outer_waters": [{"hydrogen_bonds_given_to_the_outer_waters": 0, "hydrogen_bonds_taken_from_them": 6, "ωB97M-V_charge_on_them_e": -0.4, "ωB97M-V_chemical_potential_less_that_with_no_outer_waters_kJ_per_mol": -8.1}, {"hydrogen_bonds_given_to_the_outer_waters": 0, "hydrogen_bonds_taken_from_them": 6, "ωB97M-V_charge_on_them_e": -0.4, "ωB97M-V_chemical_potential_less_that_with_no_outer_waters_kJ_per_mol": -12.8}, {"hydrogen_bonds_given_to_the_outer_waters": 0, "hydrogen_bonds_taken_from_them": 6, "ωB97M-V_charge_on_them_e": -0.41, "ωB97M-V_chemical_potential_less_that_with_no_outer_waters_kJ_per_mol": -16.1}]}, {"species": "[Cu(H₂PO₂)(H₂O)₅]⁺", "spin": "doublet", "spins_tried": ["doublet"], "ωB97M-V_⟨S²⟩": 0.751, "coordination_number": 6, "shape": "octahedral", "opposite_each_other": ["H₂O and H₂O", "H₂O and H₂O", "H₂O and O of H₂PO₂"], "bonds_to_the_centre": [{"donor": "O of H₂PO₂", "B3LYP-D4_lengths_Å": [1.957], "ωB97M-V_bond_orders": [0.24]}, {"donor": "H₂O", "B3LYP-D4_lengths_Å": [2.032, 2.042, 2.052, 2.351, 2.366], "ωB97M-V_bond_orders": [0.17, 0.18, 0.16, 0.07, 0.07]}], "ωB97M-V_charges_e": {"Cu": 1.45, "H₂PO₂": -0.74, "H₂O, on average": 0.06}, "ωB97M-V_spin_on_the_centre": 0.8, "most_positive_proton": {"on": "O", "ωB97M-V_charge_e": 0.44, "B3LYP-D4_bond_length_Å": 0.972}, "ωB97M-V_levels_eV": {"highest filled": -10.5, "lowest empty": -0.806}, "ωB97M-V_dipole_D": 11.27, "ωB97M-V_SMD_solvation_energy_kJ_per_mol": -349.5, "B3LYP-D4_zero_point_energy_kJ_per_mol": 393.3, "symmetry_number": 4, "searched": {"relaxations by the learned potential": 176, "constitutions ranked by DFT": 13, "forms that DFT began to relax": 9}, "other_forms": [{"form": "[Cu(H₂PO₂)(H₂O)₄]⁺", "spin": "doublet", "shape": "square pyramidal", "donors": {"O of H₂PO₂": 1, "H₂O": 4}, "free_energy_above_it_with_no_outer_waters_kJ_per_mol": {"ωB97M-V": 3.2, "PBE0-D3(BJ)": 0.1, "r²SCAN-D4": 2.9, "LC-ωPBE-D3(BJ)": -2.5}}, {"form": "[Cu(H₂PO₂)(H₂O)₃]⁺", "spin": "doublet", "shape": "square planar", "donors": {"O of H₂PO₂": 1, "H₂O": 3}, "free_energy_above_it_with_no_outer_waters_kJ_per_mol": {"ωB97M-V": 15.4, "PBE0-D3(BJ)": 10.1, "r²SCAN-D4": 16.4, "LC-ωPBE-D3(BJ)": 6.0}}], "B3LYP-D4_harmonic_wavenumbers_cm⁻¹": "61i 30 41 66 71 79 94 100 108 111 126 142 156 160 168 181 195 224 260 305 317 353 370 376 380 383 415 476 493 522 627 644 658 797 902 946 1007 1083 1113 1169 1569 1572 1574 1578 1596 2441 2454 3163 3733 3738 3764 3765 3786 3806 3814 3841 3843", "B3LYP-D4_atoms_Å": "Cu 0.000 0.000 0.000; O 1.174 -0.324 -1.532; P 1.062 0.355 -2.906; O -0.345 0.560 -3.419; H 1.820 -0.431 -3.793; H 1.742 1.587 -2.850; O -1.671 0.068 -1.171; O 0.162 2.357 -0.119; O -1.121 0.299 1.668; O -0.284 -2.305 0.361; O 1.655 -0.014 1.213; H -2.277 0.778 -0.905; H 1.086 2.643 -0.195; H 1.490 -0.415 2.083; H -1.951 -0.207 1.667; H -0.469 -2.541 1.284; H 2.383 -0.525 0.822; H -1.046 -2.646 -0.134; H -0.266 2.705 -0.918; H -1.358 0.294 -2.094; H -1.385 1.231 1.758", "its_clusters_with_outer_waters": [{"hydrogen_bonds_given_to_the_outer_waters": 9, "hydrogen_bonds_taken_from_them": 6, "ωB97M-V_charge_on_them_e": 0.3, "B3LYP-D4_bonds_to_the_centre_Å": {"O of H₂PO₂": [1.988], "H₂O": [2.003, 2.016, 2.031, 2.447, 2.477]}, "ωB97M-V_chemical_potential_less_that_with_no_outer_waters_kJ_per_mol": -17.6}], "the_first_cluster's_B3LYP-D4_atoms_Å": "Cu 0.000 0.000 0.000; O 1.430 -0.211 -1.365; P 1.475 0.293 -2.805; O 0.144 0.282 -3.547; H 2.418 -0.492 -3.491; H 1.998 1.598 -2.824; O -1.444 -0.163 -1.397; O -0.041 2.423 -0.340; O -1.380 0.202 1.437; O 0.126 -2.461 0.253; O 1.473 0.088 1.396; H -2.185 0.515 -1.319; H 0.888 2.687 -0.156; H 1.125 -0.174 2.296; H -2.113 -0.466 1.429; H -0.298 -2.705 1.107; H 2.112 -0.638 1.166; H -0.454 -2.814 -0.453; H -0.253 2.635 -1.277; H -1.019 -0.003 -2.276; H -1.812 1.092 1.396; O -1.140 2.746 -2.897; H -1.993 2.444 -2.531; H -0.746 1.936 -3.285; O 2.553 2.543 0.581; H 2.753 3.158 1.302; H 2.289 1.705 1.020; O 0.616 -0.890 3.740; H -0.035 -1.575 3.453; H 0.110 -0.275 4.292; O -3.309 -1.678 1.637; H -3.705 -2.066 0.815; H -4.056 -1.410 2.193; O -3.356 1.628 -1.306; H -4.164 1.060 -1.239; H -3.238 2.071 -0.439; O -5.428 -0.147 -1.267; H -5.057 -1.043 -1.085; H -6.103 -0.012 -0.584; O -0.701 -2.290 -4.311; H -1.302 -2.206 -5.067; H -0.423 -1.368 -4.103; O -2.308 2.708 1.032; H -2.422 3.404 1.695; H -1.426 2.853 0.602; O -1.075 -2.823 2.707; H -1.200 -3.683 3.134; H -1.971 -2.518 2.426; O 2.813 -2.155 0.672; H 3.096 -2.701 1.422; H 1.905 -2.471 0.449; O -1.814 -2.818 -1.800; H -1.779 -1.852 -1.600; H -1.501 -2.841 -2.733; O -4.294 -2.630 -0.718; H -3.476 -2.852 -1.230; H -4.847 -3.426 -0.728"}], "run_times": ["a search by a learned potential (OrbMol-v2, with a cheap continuum), with single points by B3LYP-D4 in C-PCM water in PySCF, 3 runs (3 to 19 atoms): 18 to 197 s each on 8 vCPUs (AMD EPYC, Intel Xeon).", "relaxation of the likeliest forms by B3LYP-D4 in C-PCM water, in PySCF, 2 runs (19 to 21 atoms): 597 to 1,133 s each on 8 vCPUs (AMD EPYC).", "a search by a learned potential (OrbMol-v2, with a cheap continuum), with single points and forces by B3LYP-D4 in C-PCM water in PySCF, 2 runs (19 to 21 atoms): 230 to 534 s each on 8 vCPUs (AMD EPYC).", "relaxation of the likeliest forms by B3LYP-D4 in C-PCM water, in PySCF, 2 runs (3 to 5 atoms): 17 to 26 s each on 4 vCPUs (AMD EPYC).", "vibrations by B3LYP-D4 in C-PCM water, in PySCF, 2 runs (3 to 5 atoms): 5 to 21 s each on 4 vCPUs (AMD EPYC).", "def2-TZVPD single points in PySCF, in four functionals in SMD water, and in ωB97M-V also in C-PCM and a vacuum, 10 runs (3 to 21 atoms): 11 to 819 s each on 4 vCPUs (AMD EPYC).", "vibrations by B3LYP-D4 in C-PCM water, in PySCF, 6 runs (13 to 21 atoms): 98 to 498 s each on 16 vCPUs (AMD EPYC, Intel Xeon).", "a search of outer waters by a learned potential (OrbMol-v2, with a cheap continuum), 7 runs (41 to 57 atoms): 505 to 1,209 s each on 32 vCPUs (AMD EPYC).", "relaxation with outer waters by B3LYP-D4 in C-PCM water, in PySCF, 6 runs (41 to 55 atoms): 329 to 1,263 s each on 16 vCPUs (AMD EPYC).", "vibrations with outer waters by B3LYP-D4 in C-PCM water, in PySCF, 16 runs (41 to 57 atoms): 1,113 to 2,813 s each on 32 vCPUs (AMD EPYC, Intel Xeon).", "def2-TZVPD single points in PySCF, in three functionals in SMD water, 3 runs (55 atoms): 1,244 to 1,498 s each on 16 vCPUs (AMD EPYC).", "def2-TZVPD single points in PySCF, in three functionals in SMD water, 3 runs (41 atoms): 666 to 893 s each on 8 vCPUs (AMD EPYC, Intel Xeon).", "relaxation with outer waters by B3LYP-D4 in C-PCM water, in PySCF (57 atoms): 743 s on 32 vCPUs (AMD EPYC).", "def2-TZVPD single points in PySCF, in three functionals in SMD water (57 atoms): 1,165 s on 32 vCPUs (AMD EPYC)."]}